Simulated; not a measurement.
{"formula": "V4O3F9", "space_group": "P1", "property": "effective masses", "method": {"name": "r²SCAN+U without spin–orbit coupling or phonons, as the bare bands' conductivity masses, averaged over each edge's carriers at 300 K", "program": "The DFT code and BoltzTraP2 26.3.1"}, "notes": ["A carrier's mass is the harmonic mean over directions.", "The distance to the next band is the least at one k-point, among the states within 0.1 eV of the edge.", "A density-of-states mass is that of one band with both spins which would hold as many carriers.", "The moments are held in their order, which a real crystal may have lost at 300 K. Another order, even of nearly the same energy, can halve or double a heavy mass.", "Values are capped at 50 mₑ. A heavier mass is only rough, and the interpolation's noise can make it far too light.", "These masses can depend strongly on the U, and with the same U two codes differed by a quarter in one of our tests. Real carriers in such a crystal may hop as small polarons, which are left out.", "Coordinates of k are in the reciprocal axes of the conventional cell.", "The remaining notes are on the crystal's structure and ground state.", "In our tests on five chlorides and bromides, the gap in r²SCAN with a U was up to 1.5 eV too narrow. We have tested no fluoride, whose gap may be several eV too narrow.", "r²SCAN+U can choose the wrong magnetic order, or give one to a crystal that really has none."], "caution": "Some of these results are doubtful; see the notes after them.", "values": {"electron_mass_mₑ": 12, "electron_masses_by_direction_mₑ": {"at 2° from a": 4.0, "at 4° from the normal to the ac plane": "over 50", "normal to the ab plane": "over 50"}, "electron_density_of_states_mass_mₑ": 6.0, "effective_density_of_conduction_states_at_300_K_per_cm3": 3.7e+20, "conduction_bottom_at": "zone-boundary point k = (0, 0, 0.5)", "distance_to_the_next_conduction_band_of_its_spin_eV": 0.3, "distance_to_the_conduction_bottom_of_the_other_spin_eV": 1.04, "hole_mass_mₑ": 5.1, "hole_masses_by_direction_mₑ": {"at 5° from b": 2.0, "at 10° from the normal to the bc plane": 13, "normal to the ab plane": "over 50"}, "hole_density_of_states_mass_mₑ": 6.0, "effective_density_of_valence_states_at_300_K_per_cm3": 3.7e+20, "valence_top_at": "zone-boundary point k = (0, 0.5, −0.5)", "distance_to_the_next_valence_band_of_its_spin_eV": 0.0, "distance_to_the_valence_top_of_the_other_spin_eV": 2.52}, "structure": {"cell": {"a": 5.124, "b": 5.29, "c": 17.064, "alpha": 89.1, "beta": 81.83, "gamma": 61.17}, "sites": [["V", "1a", 0, 0, 0], ["V", "1a", 0.0147, 0.5127, 0.5066], ["V", "1a", 0.2263, 0.4231, 0.1251], ["V", "1a", 0.2473, 0.8662, 0.6316], ["V", "1a", 0.4726, 0.796, 0.2567], ["V", "1a", 0.506, 0.2391, 0.7625], ["V", "1a", 0.7571, 0.6554, 0.8822], ["V", "1a", 0.7851, 0.1598, 0.3807], ["O", "1a", 0.0506, 0.6969, 0.0711], ["O", "1a", 0.114, 0.977, 0.2952], ["O", "1a", 0.1143, 0.6843, 0.5909], ["O", "1a", 0.5434, 0.9726, 0.8187], ["O", "1a", 0.9114, 0.3444, 0.4236], ["O", "1a", 0.9371, 0.8458, 0.9256], ["F", "1a", 0.04, 0.2099, 0.5726], ["F", "1a", 0.0758, 0.4882, 0.7933], ["F", "1a", 0.0825, 0.1756, 0.0905], ["F", "1a", 0.4292, 0.1029, 0.6703], ["F", "1a", 0.4305, 0.2865, 0.4641], ["F", "1a", 0.4376, 0.8015, 0.971], ["F", "1a", 0.4382, 0.5969, 0.1685], ["F", "1a", 0.4778, 0.0837, 0.1876], ["F", "1a", 0.4803, 0.5773, 0.6996], ["F", "1a", 0.543, 0.4531, 0.3153], ["F", "1a", 0.584, 0.23, 0.0436], ["F", "1a", 0.5796, 0.4412, 0.8452], ["F", "1a", 0.597, 0.7368, 0.5487], ["F", "1a", 0.6122, 0.9299, 0.3369], ["F", "1a", 0.9237, 0.5541, 0.2169], ["F", "1a", 0.9345, 0.0623, 0.7208], ["F", "1a", 0.986, 0.8178, 0.441], ["F", "1a", 0.9938, 0.321, 0.9444]], "relaxed_in": "r²SCAN+U (U = 1 eV on V)", "starting_structure": "a calculated one from the Materials Project"}, "ground_state": {"method": "r²SCAN+U", "program": "dft", "energy_above_hull_meV_per_atom": 1, "magnetic_order": "ferromagnetic", "kind_of_order_is_decided_in_this_method": false}, "notes_on_the_results": {"notes": ["Electrons, whose edge lies at the zone-boundary point k = (0, 0, 0.5): 4.05 mₑ at 2° from a, 91 at 4° from the normal to the ac plane and over 100000 normal to the ab plane, with a harmonic mean of 11.6. Their density-of-states mass, that of one band with both spins which would hold as many carriers as all their valleys do, is 6.02 mₑ. At the edge's own wavevector, the next band of its spin lies 0.39 eV higher. Among the states within 0.1 eV of the edge, that vertical distance falls to about 0.30 eV. The other spin's edge lies about 1.04 eV higher.", "Holes, whose edge lies at the zone-boundary point k = (0, 0.5, −0.5): 1.96 mₑ at 5° from b, 13.2 at 10° from the normal to the bc plane and 2100 normal to the ab plane, with a harmonic mean of 5.12. Their density-of-states mass, that of one band with both spins which would hold as many carriers as all their valleys do, is 5.99 mₑ. At the edge's own wavevector, the next band of its spin lies 0.05 eV lower. Among the states within 0.1 eV of the edge, that vertical distance falls to zero. The other spin's edge lies about 2.52 eV lower.", "HSE06 puts the valence top at zone-boundary point k = (0.5, 0.5, 0.5), so the holes' masses may differ from these.", "The gap of these bands, 0.94 eV, is well under HSE06's, 2.29, but HSE06 can overstate the gaps of such compounds, so either may be the nearer.", "The remaining notes are on the crystal's structure and ground state.", "The magnetic order is undecided, since the lowest states are too close to rank with confidence."], "on_the_method": {"known_error": "We have no test on magnets or on bands as narrow as its electrons' and holes', whose masses depend strongly on the functional and the U, and whose real carriers often hop as small polarons."}}, "run_times": {"this_property": ["r²SCAN+U single point with band energies, 5 runs (32 atoms, 112 k-points, spin-polarised): from 1.9 min (bands at 82 k-points) to 5.3 min (bands at 320 k-points) on 16 vCPUs, summing to 16 min.", "BoltzTraP2, band interpolation and Boltzmann transport (32 atoms, 10 bands, 522 irreducible k-points): 9 s on 4 vCPUs (AMD EPYC).", "Together these used 4.2 vCPU-hours."]}}